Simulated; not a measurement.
{"formula": "CuZrTiSe4", "space_group": "Imma", "property": "barrier to an atom's migration", "of": {"atom": "Cu", "mechanism": "interstitial", "path": "the easiest that leads in all three directions"}, "method": {"name": "r²SCAN in a supercell, on paths from nudged elastic bands in the learned potential PET-OMat", "program": "The DFT code, with UPET 0.3.1 and ASE 3.30 for the paths", "known_error": ""}, "notes": ["The barrier is the least energy, above the lowest form of one isolated interstitial, at which the hops that were found join into one network in three directions. The energy to make the interstitial, its binding to other defects, and zero-point motion are left out.", "The potential's own figures and the hops' lengths come from structures that the learned potential PET-OMat relaxed and DFT didn't. The potential was trained on PBE.", "The limiting hop is that of DFT's path, and needn't be the one that sets the potential's own barrier.", "PET-OMat takes no spins as input, and learned mostly from parallel ones.", "The search follows a limited number of forms and hops, and can miss a lower path.", "Fixed settings of the search for hops, unless a run says otherwise: BFGS relaxes the defect's forms to 0.015 eV/Å or for 150 steps, whichever comes first. Each hop is first relaxed halfway along, in up to 5 of the roomiest ways past the atoms in between. Only hops that may bear on a barrier, and a few more, get a band, by one of those ways. Another way gets one only if its middle lies below that band's top, so a lower way can be missed. A band starts with 5 to 9 images between its ends, and has springs of 1 eV/Å² and the improved tangent. FIRE moves it to 0.3 eV/Å or for 25 steps, and then, with its top image climbing and looser limits for the others, to 0.04 eV/Å or for 80 steps. A band that passes a resting place is split there. A top image that hasn't settled is then moved on its own, by BFGS. A hop is given up if its ends relax to other places, if over 0.12 eV/Å is left on its top image, or if an atom jumps over 2.2 Å between images. In a larger cell BFGS relaxes each form and saddle to 0.01 eV/Å or for 110 steps, with a saddle kept from moving along its unstable mode, or along its band if none is found. It counts as lost there if its fastest atom's distance to one of its 4 nearest neighbours changes by over 0.3 Å. Any band still running 120 minutes into the search is stopped, and so is any relaxation at 180 minutes.", "Fixed settings of the denser bands in PET-OMat: up to 12 hops that still have no saddle, and may decide the easiest path or the barrier that was asked for, get such bands from two starts, and keep the lower. Those have 7 to 35 images between their ends, whatever number the run has set, and springs of 5 eV/Å². FIRE moves them whole for up to 250 steps, and only then do their top images climb, by BFGS. They are given up 220 minutes into the search, and in this potential the search's other two limits on time are 180 minutes longer than usual.", "Fixed settings of DFT's correction of a hop: it takes up to 10 quasi-Newton steps, which start from the potential's force constants and move no atom over 0.2 Å. They end once the next is predicted to change the energy by under 0.02 eV, or 0.06 after the last that is allowed, and that change is added. A saddle whose first forces reach 0.15 eV/Å (rms) is also tested by a step off it, if any step is left.", "The remaining notes are on the crystal's structure and ground state.", "Without a U, r²SCAN can turn an insulating sulfide or selenide with moments into a metal, as r²SCAN did GaV₄S₈ in our tests, though most such metals had no gap in HSE06 either.", "r²SCAN can give a metal moments that are too large, or that the real one lacks, and can choose the wrong order."], "caution": "Some of these results are doubtful; see the notes after them.", "values": {"barrier_in_all_three_directions_eV": 0.31, "hops_calculated_in_DFT": [{"between": "form B and form A", "length_Å": 2.7, "saddle_above_the_lowest_form_eV": 0.16}, {"between": "form B and form B", "length_Å": 2.75, "direction": "in the bc plane", "saddle_above_the_lowest_form_eV": 0.2}, {"between": "form B and form B", "length_Å": 2.67, "direction": "in the ac plane", "saddle_above_the_lowest_form_eV": 0.31}], "energy_above_the_lowest_form_eV": {"form B": 0.0, "form A": 0.07, "form C": 0.16}, "neighbours_of_the_moving_atom": {"at_the_limiting_saddle": "2 Se at 2.35 Å, 2 more Se at 2.84 Å and 1 Ti at 3.04 Å", "nearest_other_atom_there": "Cu at 2.48 Å", "nearest_Se_there_had_they_not_moved": "2.25 Å"}, "by_the_learned_potential_alone": {"barrier_in_all_three_directions_without_size_correction_eV": 0.37, "energies_along_the_limiting_hop_without_size_correction_eV": [0.04, 0.14, 0.22, 0.35, 0.24, 0.15, 0.04], "limiting_hop_bows_by_Å": 0.8}}, "structure": {"cell": {"a": 7.563, "b": 7.647, "c": 10.735}, "sites": [["Cu", "4e", 0, 0.25, 0.6301], ["Zr", "4a", 0, 0, 0], ["Ti", "4c", 0.25, 0.25, 0.25], ["Se", "8h", 0, 0.0125, 0.2507], ["Se", "8i", 0.25, 0.25, 0.4941]], "relaxed_in": "r²SCAN", "starting_structure": "a calculated one from the Alexandria database"}, "ground_state": {"method": "r²SCAN", "program": "dft", "energy_above_hull_meV_per_atom": 30, "magnetic_order": "ferromagnetic"}, "notes_on_the_results": {"notes": ["The supercell has 56 atoms and repeats every 10.8 Å, with the crystal's lattice held. The interstitial is neutral, since the crystal comes out as a metal. If the real one has a gap, its interstitial may be charged, and have another barrier.", "As the potential relaxes it in this supercell, without DFT, the interstitial can rest in several forms. Form A is at (0.50, 0.25, 0.65), with 4 Se at 2.39 to 2.52 Å, 2 Zr at 2.71 Å and 1 Cu at 2.45 Å. Form B, which is 0.04 eV higher, is at (0.23, 0.02, 0.63), with 4 Se at 2.36 to 2.47 Å, 1 Ti at 2.63 Å, 1 Zr at 2.71 Å and 1 Cu at 2.51 Å. Form C, which is 0.09 eV higher, is at (0.50, 0.25, 0.10), with 4 Se at 2.35 to 2.43 Å, 2 Ti at 2.63 Å and 1 Cu at 2.58 Å.", "The potential's figures are counted from its own lowest form, which it puts 0.04 eV below the one that is lowest in r²SCAN.", "The barrier isn't corrected for the strain between the defect and its periodic copies, which is often worth 0.1 eV. The potential's correction, from a cell of 280 atoms (20.1 Å), wasn't applied, since the potential misses r²SCAN's energy for a form or saddle here by over 0.2 eV. The potential's own barrier is about the same in both cells, at 0.37 and 0.34 eV.", "The supercell's net moment is 8.5 μB with the interstitial at rest, and 8.5 at the saddle. Each was started from one pattern of spins, and other states of the spins or orbitals, which weren't searched, could shift the barrier.", "On the potential's interstitial and saddle, r²SCAN found forces of 0.08 eV/Å (rms). Relaxing them in r²SCAN moved atoms by up to 0.13 Å. That took 3 steps for the interstitial and 1 step for the saddle.", "Of 14 candidate hops, the potential has a finished band for 8. The search dropped 4 of the 14 beforehand, for lying over about 5 eV halfway or for sliding to another resting place. With no correction for the cell's size, it has the limiting hop's top at 0.35 eV. The lowest hops that this calculation left to the potential are one from form B to form C, of 2.72 Å, with its top at 0.40 eV; one from form B to form A, in which 2 atoms move, but not in step, by 2.44 and 2.40 Å, at 0.66 eV; one from form B to form B, in which 2 atoms move, but not in step, by 2.44 and 2.44 Å, at 0.73 eV. Those with no finished band include one from form B to form B, in which 2 atoms move, by 2.44 and 2.44 Å, whose roughly relaxed middle lies at 1.01 eV.", "The easiest path, which crosses the crystal along b, takes 0.20 eV, by a calculation that rests partly on structures which only the potential relaxed.", "In the supercell the potential has 0.35 eV for the saddle that limits its own easiest path, and on the same structures, with no atom moved, a second potential, MACE-MPA-0, has 0.23 eV."]}, "run_times": {"this_property": ["The learned potential PET-OMat, relaxations and nudged elastic bands for an interstitial's hops, then single points of the smaller cell in MACE-MPA-0 (57 atoms, at least 8 paths, minima and saddles relaxed again with 281 atoms): 4.4 min on 16 vCPUs (Intel Xeon).", "The learned potential PET-OMat, finite-difference Hessian to precondition DFT's steps, 6 runs (57 atoms): 27 to 31 s each on 4 vCPUs (Intel Xeon), summing to 2.9 min.", "r²SCAN single point, 20 runs (57 atoms, 4×4×4 k-mesh, spin-polarised): 80 s to 22 min each on 16 vCPUs, summing to 2.3 h.", "Together these used 39 vCPU-hours."]}}